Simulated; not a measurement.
{"formula": "Y2Cu7Al12", "space_group": "P-3", "property": "plasma frequency and Fermi velocity", "method": {"name": "r²SCAN", "program": "The DFT code and BoltzTraP2 26.3.1", "known_error": "In our tests on 28 metals, its plasma frequencies missed the measured ones by 13% in the median and were mostly too high, most of all in the magnets Fe and FeSn, at 1.7 and 2.6 times the measured."}, "notes": ["BoltzTraP2 interpolated the bands from 2474 irreducible k-points. The sums over the Fermi surface are at 300 K, without spin–orbit coupling. The plasma frequency is Drude's, unscreened. All electrons are taken to have one mean free path λ, which isn't calculated. Correlations that make electrons heavier are left out."], "values": {"plasma_frequency_eV": 4.2, "rms_fermi_velocity_1e5_m_per_s": 5.97, "resistivity_times_mean_free_path_1e-16_ohm_m2": 18.3, "lowest_plasma_frequency_eV": 3.37, "highest_plasma_frequency_eV": 5.5, "resistivity_times_mean_free_path_along_best_axis_1e-16_ohm_m2": 11.8, "resistivity_times_mean_free_path_along_worst_axis_1e-16_ohm_m2": 25.2}, "structure": {"cell": {"a": 9.94, "c": 3.908}, "sites": [["Y", "2d", "1/3", "2/3", 0.2386], ["Cu", "1a", 0, 0, 0], ["Cu", "6g", 0.1214, 0.412, 0.743], ["Al", "6g", 0.05, 0.6166, 0.7479], ["Al", "6g", 0.1149, 0.8493, 0.2428]], "relaxed_in": "r²SCAN", "starting_structure": "a calculated one from the Alexandria database"}, "ground_state": {"method": "r²SCAN", "program": "dft", "energy_above_hull_meV_per_atom": 64, "magnetic_order": "none"}, "notes_on_the_results": {"notes": ["The plasma frequency is 3.37 eV in the ab plane and 5.50 along c, with a root mean square of 4.20. On their own k-mesh, these sums have 0.30 states per eV and atom at the Fermi level.", "The resistivity times λ is 25.2 × 10⁻¹⁶ Ω m² in the ab plane and 11.8 along c, with a harmonic mean of 18.3."]}, "run_times": {"this_property": ["r²SCAN single point with band energies, 13 runs (21 atoms, 160 k-points): from 9 s (bands at 55 k-points) to 61 s (bands at 320 k-points) on 16 vCPUs, summing to 6.7 min.", "BoltzTraP2, band interpolation and Boltzmann transport, 5 runs (21 atoms): from 5 s (8 bands, 55 irreducible k-points) to 40 s (9 bands, 2,474 irreducible k-points) on 4 vCPUs (AMD EPYC), summing to 67 s.", "Together these used 1.9 vCPU-hours."]}}